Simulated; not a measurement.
{"formula": "Na2CaZnBi2", "space_group": "Pmc2_1", "property": "band gap", "method": {"name": "HSE06, without phonons or spin–orbit coupling, but for the values that name the coupling", "program": "dft", "known_error": "In our tests HSE06 closed several narrow gaps, of up to 0.3 eV, and an optical one of 0.75 eV. A zero can also be false where the real crystal has a lower symmetry."}, "caution": "The crystal's structure or ground state is in some doubt; see the notes after the results.", "values": {"band_gap_eV": 0.0, "band_gap_with_spin_orbit_eV": 0.0}, "structure": {"cell": {"a": 4.666, "b": 9.007, "c": 7.843}, "sites": [["Na", "2a", 0, 0.1616, 0], ["Na", "2b", 0.5, 0.0792, 0.3207], ["Ca", "2a", 0, 0.4559, 0.3523], ["Zn", "2b", 0.5, 0.3228, 0.7029], ["Bi", "2a", 0, 0.1726, 0.6045], ["Bi", "2b", 0.5, 0.3773, 0.0729]], "relaxed_in": "r²SCAN+rVV10", "starting_structure": "a calculated one from the Alexandria database"}, "ground_state": {"method": "r²SCAN+rVV10", "program": "dft", "energy_above_hull_meV_per_atom": 0, "band_gap_eV": 0.0, "band_gap_with_spin_orbit_eV": 0.0, "magnetic_order": "none"}, "notes_on_the_results": {"notes": ["The bands touch, cross or nearly do, so any gap is under 0.05 eV.", "The band edges aren't followed once the gap has closed, so how far the bands overlap or have crossed is unknown.", "When HSE06 is made self-consistent with spin–orbit coupling, any gap is still under 0.05 eV.", "The remaining notes are on the crystal's structure and ground state.", "The ground state's bands, in r²SCAN+rVV10, touch or overlap only slightly, and that functional can close a real gap."]}, "run_times": {"this_property": ["HSE06 single point with band energies (12 atoms, 54 k-points, bands at 3 k-points): 48 s on 16 vCPUs (Intel Xeon).", "HSE06+SOC single point with band energies (12 atoms, 54 k-points, bands at 1 k-point): 3.8 min on 32 vCPUs (Intel Xeon).", "Together these used 2.2 vCPU-hours."]}}